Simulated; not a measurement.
{"formula": "B6P", "space_group": "R-3m", "property": "point defect", "of": {"defect": "Si on P's site"}, "method": {"name": "DD-RSH-CAM supercell at one k-point, with the atoms held where r²SCAN left them after a search in PBEsol, and corrected for its size", "program": "VASP 6.6.1, with our DFT code for the band gap and the permittivities, our DFT code for the step to the valence-band top, and pydefect 0.10.1 for the correction", "known_error": "Four deep acceptors' levels were 0.4 to 1.2 eV deeper than measured. Any check of this hybrid's levels against measurement, here or in the notes, used r²SCAN's step from the supercell's highest filled level to the valence-band top. None was repeated with the hybrid's own step, which is used here. That step is calculated in our DFT code, and is taken to be the same in VASP."}, "notes": ["Charges from +1 to −1 were calculated, in a supercell of 112 atoms whose images lie 10.5 Å apart. There, at one mean-value k-point, away from Γ, VASP relaxed eight defect structures with PBEsol, and then, with r²SCAN, the best at each charge that the defect held. A relaxation stops, often at its first step in the second functional, once it is predicted to gain under 4 meV more in the first or 8 meV in the second, and that gain is counted. One that runs out of steps may have up to 50 meV left. The size correction (after Kumagai and Oba) uses a static permittivity of 7.5 to 7.7 by axis.", "Only the nearest neighbours are listed, so longer bonds may be left out.", "The remaining notes are on the crystal's structure and ground state.", "The gap in r²SCAN is typically 20 to 30% too narrow, by our tests."], "caution": "Some of these results are doubtful; see the notes after them.", "values": {"host_band_gap_eV": 3.36, "stable_charges": [0, -1], "transition_levels": [{"charges": "0/-1", "above_valence_band_eV": null, "below_conduction_band_eV": null}]}, "structure": {"cell": {"a": 5.98, "c": 11.829}, "sites": [["B", "18h", 0.1046, 0.8954, 0.3826], ["B", "18h", 0.1555, 0.8445, 0.5284], ["P", "6c", 0, 0, 0.0949]], "relaxed_in": "r²SCAN", "starting_structure": "a calculated one from the Materials Project"}, "ground_state": {"method": "r²SCAN", "program": "our DFT code", "energy_above_hull_meV_per_atom": 0, "magnetic_order": "none"}, "notes_on_the_results": {"notes": ["VASP then ran DD-RSH-CAM on three of the defect's structures and on the perfect cell, with the atoms held. Those are the states that were stable in r²SCAN or might become so, and the hybrid hasn't tested any other charge. The valence-band top is the perfect cell's highest level, moved by DD-RSH-CAM's own step from its k-point to the true top, and the gap of 3.4 eV is DD-RSH-CAM's by our DFT code. The step from the perfect cell's highest filled level to the valence-band top is 0.48 eV, by two DD-RSH-CAM runs in our DFT code on r²SCAN's structures: the perfect supercell at its one k-point, and the crystal's own cell on a k-mesh. Having only one k-point shifts that level, usually downwards through the exact exchange, and counting the step from it cancels that error. DD-RSH-CAM's share of exact exchange falls from 100% at short range to 14% at long range, which is the inverse of the crystal's electronic permittivity, and is half way between at 0.3 Å.", "A carrier that is widely spread in r²SCAN isn't shown to be localised in the hybrid. In so small a cell its exchange with itself and the size correction then make its level too deep, so that isn't settled. In our tests such acceptors came out 0.15 to 0.35 eV deeper than measured.", "As the Fermi level rises through the gap, the defect's charge goes from 0 to −1. (0/−1) isn't settled, and came out 0.62 eV above the valence-band top and 2.74 eV below the conduction-band bottom. No positive state was found to be stable in the gap (though the crossing (+1/0) lies only 0.22 eV inside the valence band).", "Counting from the valence-band top, the study from r²SCAN's energies, in HSE06's gap of 3.2 eV, has (0/−1) at 0.39 eV. That puts (0/−1) 2.82 eV below HSE06's conduction-band bottom. Not all of that study's levels are settled.", "At a charge of −1, it has 3 B at 1.93 Å and 1 P at 2.27 Å, where P had 3 B at 1.91 Å and 1 P at 2.24 Å. At a charge of 0, with one unpaired electron and 53% of the atoms' spin on two B and one Si, it has 3 B at 1.92 to 2.00 Å and 1 P at 2.24 Å, where P had 3 B at 1.91 Å and 1 P at 2.24 Å."]}, "run_times": {"this_property": ["Our DFT code, r²SCAN DFPT permittivity and Born charges with their ground state (14 atoms, 5×5×5 k-mesh, further k-points of its own for the field's response): 12 s on 16 vCPUs (Intel Xeon).", "Our DFT code, RPA@r²SCAN dielectric matrix at one q-point with its ground state (14 atoms, 4 k-points, 1,096 empty bands, 150 eV screening cutoff): 6 s on 16 vCPUs (AMD EPYC).", "Our DFT code, DD-RSH-CAM single point (14 atoms, 80 k-points): 18 s on 16 vCPUs (Intel Xeon).", "Our DFT code, DD-RSH-CAM's screened stand-in single point with band energies (14 atoms, 80 k-points, bands at 4 k-points): 16 s on 16 vCPUs (AMD EPYC).", "Our DFT code, r²SCAN single point (14 atoms, 80 k-points): 5 s on 4 vCPUs (Intel Xeon 6975P-C).", "Our DFT code, HSE06 single point with band energies (14 atoms, 80 k-points, bands at 4 k-points): 27 s on 16 vCPUs (AMD EPYC).", "Our DFT code, r²SCAN single point with band energies (14 atoms, 175 k-points, bands at 4 k-points): 13 s on 4 vCPUs (AMD EPYC 7571).", "Our DFT code, r²SCAN DFPT Γ-point phonons, permittivity and Born charges with their ground state (14 atoms, 5×5×5 k-mesh, further k-points of its own for the field's response): 17 s on 16 vCPUs (AMD EPYC).", "pydefect, finite-size charge corrections, 10 runs: 2 to 4 s each on 4 vCPUs (AMD EPYC), summing to 27 s.", "Our DFT code, DD-RSH-CAM single point of the perfect supercell for the step to the valence-band top (112 atoms, 1 k-point): 8 s on 16 vCPUs (Intel Xeon).", "Our DFT code, DD-RSH-CAM single point with band edges for the step to the valence-band top (14 atoms, 216 k-points): 7 s on 16 vCPUs (Intel Xeon).", "Its runs, timed or not, include those on the perfect crystal, and the semilocal search for the defect's structures."]}}